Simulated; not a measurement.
{"formula": "Nb2Si", "space_group": "Pnma", "property": "Bader charges", "method": {"name": "r²SCAN, with Bader's analysis of the density", "program": "our DFT code", "known_error": "In our tests on over 100 crystals, our DFT code's and VASP's mean charges of an element differed by 0.01 e in the median, and by about 0.3 e at most, in perchlorates, where our DFT code's match a calculation with all the electrons."}, "notes": ["Sites are numbered by element in the order of the structure's list, and are given only where an element's atoms differ by 0.05 e or more.", "A Bader charge is not an oxidation state: in a salt it's usually smaller, and in an alloy it also counts how the atoms share the space.", "Our own script averages the atoms' charges, and gives any maximum of the density on a bond between two like atoms of a non-metal or metalloid to those atoms.", "Electrons between the atoms, as in an electride, count as an atom's unless the density has a maximum there."], "structure": {"cell": {"a": 6.756, "b": 3.504, "c": 8.362}, "sites": [["Nb", "4c", 0.0428, 0.25, 0.1702], ["Nb", "4c", 0.1383, 0.25, 0.5625], ["Si", "4c", 0.2487, 0.25, 0.8596]], "relaxed_in": "r²SCAN", "starting_structure": "a calculated one from the Open Quantum Materials Database"}, "values": {"mean_charges_e": {"Nb": 0.69, "Si": -1.38}, "charges_of_unlike_sites_e": {"Nb1": 0.82, "Nb2": 0.55}, "mean_basin_volumes_Å3": {"Nb": 15.7, "Si": 18.2}}, "ground_state": {"method": "r²SCAN", "program": "our DFT code", "energy_above_hull_meV_per_atom": 10, "magnetic_order": "none"}, "run_times": {"this_property": ["Our DFT code, r²SCAN single point with Bader charges (12 atoms, 420 k-points): 36 s on 4 vCPUs (AMD EPYC)."]}}